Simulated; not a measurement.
{"conductor": "NiSi (MnP type)", "space_group": "Pnma", "boundary": "(110) twin boundary", "disorientation_deg": 67, "guest": "Ti in place of Si", "series": ["The resistance that guests add to the (110) twin boundary of NiSi (MnP type)", "The resistance that Ti adds to conductors' grain boundaries"], "method": "Landauer transmission at zero bias between two semi-infinite perfect crystals, from plane-wave PAW DFT in our DFT code, in r²SCAN, PBEsol and LAK (the meta-GGA of Lebeda, Aschebrock and Kümmel), all on one structure. The junction's potential comes from a slab of 138 atoms, with about 15 Å or more of each crystal, k-points that span 38 Å or more, a Gaussian smearing of 0.1 eV and no search for lower electronic states. Each crystal's potential comes from a bulk run of its own. The plane waves fade out smoothly around 480 eV in r²SCAN, 360 eV in PBEsol and 570 eV in LAK. The conductance per area, G, is averaged over the electrons' energies at 300 K, with the atoms at rest, and is summed over 883 inequivalent k-points in r²SCAN, which the program refined. With G₁ and G₂ the perfect crystals' ballistic conductances, the specific resistance is 1/G − (1/G₁ + 1/G₂)/2, a formula that takes the arriving electrons' directions to be randomised. 1 fΩ m² is 10⁻¹⁵ Ω m². Those sizes and methods are of the cell with 2.94 guests per nm². The clean boundary has the same cutoffs, in its own repeat.", "structure_found_by": "The clean boundary is flat, ordered and at 0 K. 999 trials on interatomic potentials, ranked by the learned potential PET-MAD, proposed its forms, at the crystal's own composition. r²SCAN relaxed the best in a periodic bicrystal, whose boundaries are about 13 Å apart, and this is the lowest that ended soundly, or the simplest that ties with it. It was then set between two perfect crystals at r²SCAN's lattice, which were held at the offset of that bicrystal's grains, and r²SCAN relaxed the 18 Å between them again, in a slab with about 7 Å or more of each. At 1.47 guests per nm², a learned potential proposed the guest's sites, r²SCAN relaxed 5 of them, and the lowest sound one was taken. Each denser cell starts from that site in a smaller repeat, with no new search, so it needn't be the lowest form at its coverage, and whether it would form wasn't calculated. Every cell was relaxed as a bicrystal with guests at one of its two boundaries, whose grains could part and slide, and then between perfect crystals as the clean one was. The guests are an ordered array, and not a random one. The dilute guest had no moment over 0.1 μB, so no cell has spin.", "tests": "On 15 ordered grain boundaries in 11 conductors, 25 Å of each crystal in the slab changed the resistance by at most 0.5%. Relaxing a region about 10 Å thicker around each of those boundaries changed its resistance by at most 2%. As a second code, SIESTA with TBtrans repeated 200 of our smaller ordered boundaries in PBEsol, on the same structures and by the same formula. Of those, 95 had a guest, and 183 were drawn at random. It gave no result on 2 more. Our DFT code's whole resistance differed from SIESTA's by a median 1.3%, and by at most 20%. In seven null tests, in which the guest was the host's own atom in a shaken supercell, the resistance came within 1.5% of the clean boundary's, and our margin for a real change is twice that. Without the refined run, what the guests add in the main method moved by a median 0.2% of the clean boundary's resistance, and by at most 3%, in 51 cells of 19 cases. A null test at copper's coherent twin was then 3.6% off, so without that run the margin is 7% at a boundary that reflects under a tenth.", "lab_check": "We found no usable measurement of what a known amount of an impurity adds to a boundary's resistance. On elemental metals' clean boundaries this method missed its lab check, as in earlier studies, since real polycrystals resisted up to several times as much.", "the_dilute_site": {"about": "In r²SCAN, PBEsol and RPBE, on r²SCAN's structures, scaled to each method's lattice, at a fixed length and at 0 K. A negative energy favours the boundary over the guest's lowest such site in the bulk. In 20 tests, twice the area moved such an energy by about 0.04 eV on average (3 to 6% of the mean size), and by 0.2 eV at most. The lab check above isn't of these energies.", "sort": "in place of Si", "distance_from_the_boundary's_plane_A": 0.35, "segregation_energy_eV": {"r²SCAN": -0.95, "PBEsol": -0.93, "RPBE": -0.91}}, "by_coverage": [{"guests_per_nm2": 1.47, "guests'_spacing_along_their_rows_and_between_those_A": [8.3, 8.2], "doubts": ["Some of these results are doubtful; see the notes after them."], "results": {"r²SCAN": {"specific_resistance_fOhm_m2": 1.47, "conductance_per_fOhm_m2": 0.3201, "perfect_crystal's_ballistic_conductance_per_fOhm_m2": 0.605, "percent_of_channels_reflected": 47.1, "program's_estimate_of_the_k_sum's_error_in_the_conductance_percent": 0.7}, "PBEsol": {"specific_resistance_fOhm_m2": 1.42, "conductance_per_fOhm_m2": 0.3286, "perfect_crystal's_ballistic_conductance_per_fOhm_m2": 0.617, "percent_of_channels_reflected": 46.7, "program's_estimate_of_the_k_sum's_error_in_the_conductance_percent": 0.7}, "LAK": {"specific_resistance_fOhm_m2": 1.49, "conductance_per_fOhm_m2": 0.3165, "perfect_crystal's_ballistic_conductance_per_fOhm_m2": 0.599, "percent_of_channels_reflected": 47.2, "program's_estimate_of_the_k_sum's_error_in_the_conductance_percent": 0.7}}, "clean_boundary's_specific_resistance_fOhm_m2": {"r²SCAN": 1.17, "PBEsol": 1.15, "LAK": 1.19}, "added_resistance_fOhm_m2": {"r²SCAN": 0.3, "PBEsol": 0.27, "LAK": 0.3}, "added_as_percent_of_the_clean": {"r²SCAN": 26, "PBEsol": 24, "LAK": 26}, "agreement": "All 3 methods with a value have it raise the resistance, by 24% to 26%.", "in_r²SCAN": {"guest's_neighbours_within_1.25_times_its_shortest_bonds_A": {"Ni": [2.42, 2.48, 2.5, 2.5, 2.57, 2.58, 2.76], "Si": [2.49, 2.61, 2.64]}, "widening_over_the_clean_boundary_A": 0.03, "grains'_slide_from_the_start_A": 0.04, "largest_change_in_a_distance_under_3.5_A_from_the_start_A": 0.03, "guest's_Bader_charge_e": 1.42}, "notes_on_the_results": {"doubts": ["In r²SCAN and PBEsol and LAK this cell or the clean one lacks the second, refined self-consistent run, so their difference is less sure."]}}, {"guests_per_nm2": 2.94, "guests'_spacing_along_their_rows_and_between_those_A": [5.6, 6.1], "doubts": ["Some of these results are doubtful; see the notes after them."], "results": {"r²SCAN": {"specific_resistance_fOhm_m2": 1.72, "conductance_per_fOhm_m2": 0.2964, "perfect_crystal's_ballistic_conductance_per_fOhm_m2": 0.605, "percent_of_channels_reflected": 51.0, "program's_estimate_of_the_k_sum's_error_in_the_conductance_percent": 0.7}, "PBEsol": {"specific_resistance_fOhm_m2": 1.65, "conductance_per_fOhm_m2": 0.3054, "perfect_crystal's_ballistic_conductance_per_fOhm_m2": 0.617, "percent_of_channels_reflected": 50.5, "program's_estimate_of_the_k_sum's_error_in_the_conductance_percent": 0.7}, "LAK": {"specific_resistance_fOhm_m2": 1.77, "conductance_per_fOhm_m2": 0.2908, "perfect_crystal's_ballistic_conductance_per_fOhm_m2": 0.6, "percent_of_channels_reflected": 51.5, "program's_estimate_of_the_k_sum's_error_in_the_conductance_percent": 0.7}}, "clean_boundary's_specific_resistance_fOhm_m2": {"r²SCAN": 1.17, "PBEsol": 1.15, "LAK": 1.19}, "added_resistance_fOhm_m2": {"r²SCAN": 0.55, "PBEsol": 0.51, "LAK": 0.58}, "added_as_percent_of_the_clean": {"r²SCAN": 47, "PBEsol": 44, "LAK": 49}, "agreement": "All 3 methods with a value have it raise the resistance, by 44% to 49%.", "in_r²SCAN": {"guest's_neighbours_within_1.25_times_its_shortest_bonds_A": {"Ni": [2.43, 2.52, 2.52, 2.53, 2.57, 2.59, 2.78], "Si": [2.51, 2.61, 2.66, 3.05]}, "widening_over_the_clean_boundary_A": 0.08, "grains'_slide_from_the_start_A": 0.17, "largest_change_in_a_distance_under_3.5_A_from_the_start_A": 0.16, "guest's_Bader_charge_e": 1.42}, "notes_on_the_results": {"doubts": ["In r²SCAN and PBEsol and LAK this cell or the clean one lacks the second, refined self-consistent run, so their difference is less sure."]}}], "the_boundary": {"about": "In r²SCAN, for the clean boundary in the periodic bicrystal. A bond joins unlike atoms within 2.94 Å. An atom is disturbed if its neighbours lie, as a root mean square, over a tenth of the shortest bond from their places in either grain.", "lattice_constants_A": [5.111, 3.345, 5.569], "energy_J_m2": 0.647, "excess_volume_A3_per_A2": -0.05, "repeat's_area_A2": 34.0, "the_boundary's_plane_is": "a glide plane", "disturbed_atoms_per_nm2": 35.3, "net_bonds_missing_per_nm2": 0.0, "shortest_distances_A": {"bicrystal": {"Ni–Ni": 2.6, "Ni–Si": 2.25, "Si–Si": 2.5}, "bulk": {"Ni–Ni": 2.64, "Ni–Si": 2.26, "Si–Si": 2.65}}}, "structure_at_2.94_guests_per_nm2": {"guest's_place_among_the_atoms_between_counted_from_0": 24, "repeat_in_the_plane_A": [[5.5689, 0.0, 0.0], [0.0, 6.1081, 0.0]], "lower_crystal": {"fills_the_heights_below_A": 3.459, "vectors_A": [[5.5689, 0.0, 0.0], [0.0, 6.1081, 0.0], [0.0, -1.8314, 2.7987]], "atoms_A": [["Ni", 8.009, 5.065, 5.58], ["Ni", 5.225, 6.222, 8.336], ["Ni", 5.905, 8.361, 9.735], ["Ni", 8.69, 7.204, 6.979], ["Si", 4.637, 5.797, 6.059], ["Si", 7.422, 5.49, 7.857], ["Si", 9.278, 7.629, 9.256], ["Si", 6.493, 7.936, 7.458]]}, "atoms_between_A": [["Si", 3.71, 5.189, 3.66], ["Ni", 0.338, 5.916, 4.135], ["Ni", 3.124, 2.934, 4.174], ["Si", 0.927, 3.667, 4.663], ["Si", 1.858, 1.217, 5.053], ["Ni", 5.226, 1.956, 5.527], ["Ni", 2.438, 5.071, 5.582], ["Si", 4.642, 5.792, 6.055], ["Si", 3.709, 3.359, 6.459], ["Ni", 0.332, 4.079, 6.96], ["Ni", 3.131, 1.103, 6.98], ["Si", 0.946, 1.844, 7.432], ["Si", 1.824, 5.512, 7.841], ["Ni", 5.237, 0.149, 8.313], ["Ni", 2.451, 3.259, 8.383], ["Si", 4.634, 4.05, 8.907], ["Si", 3.748, 1.57, 9.226], ["Ni", 0.352, 2.352, 9.646], ["Ni", 3.114, 5.472, 9.699], ["Si", 0.878, 0.007, 10.306], ["Si", 1.92, 3.805, 10.666], ["Ni", 2.393, 1.557, 11.031], ["Ni", 5.25, 4.299, 11.249], ["Si", 4.595, 2.118, 11.552], ["Ti", 3.541, 5.877, 12.218], ["Ni", 0.372, 0.492, 12.52], ["Ni", 3.04, 3.441, 12.658], ["Si", 0.922, 2.648, 13.066], ["Si", 1.618, 5.03, 13.587], ["Ni", 5.1, 4.307, 13.9], ["Ni", 2.383, 1.192, 14.017], ["Si", 4.621, 0.496, 14.481], ["Si", 3.641, 2.882, 14.887], ["Ni", 3.063, 5.173, 15.377], ["Ni", 0.276, 2.198, 15.384], ["Si", 0.821, 4.436, 15.872], ["Si", 1.797, 0.775, 16.266], ["Ni", 5.156, 0.056, 16.75], ["Ni", 2.362, 3.033, 16.805], ["Si", 4.549, 2.315, 17.281], ["Si", 3.631, 4.758, 17.659], ["Ni", 0.261, 4.022, 18.147], ["Ni", 3.047, 0.899, 18.201], ["Si", 0.851, 0.171, 18.671], ["Si", 1.774, 2.611, 19.077], ["Ni", 5.148, 1.881, 19.549], ["Ni", 2.365, 4.87, 19.588], ["Si", 4.561, 4.135, 20.071], ["Si", 3.638, 0.468, 20.472], ["Ni", 0.265, 5.846, 20.948], ["Ni", 3.049, 2.721, 20.989], ["Si", 0.852, 1.994, 21.469]], "upper_crystal": {"fills_the_heights_above_A": 21.667, "vectors_A": [[-5.5689, 0.0, 0.0], [0.0, -6.1081, 0.0], [0.0, 1.8314, 2.7987]], "atoms_A": [["Ni", -2.524, 0.886, 18.19], ["Ni", 0.26, -0.27, 20.946], ["Ni", -0.42, -2.409, 22.345], ["Ni", -3.205, -1.252, 19.589], ["Si", 0.848, 0.155, 18.669], ["Si", -1.937, 0.461, 20.467], ["Si", -3.793, -1.677, 21.866], ["Si", -1.008, -1.984, 20.068]]}}, "run_times": ["r²SCAN relaxation between two leads, in our DFT code (92 atoms): 12 s on one H200.", "r²SCAN relaxation of a bicrystal and its third vector, in our DFT code (144 atoms): 172 s on 32 vCPUs (AMD EPYC).", "r²SCAN relaxation of a bicrystal and its third vector, in our DFT code (144 atoms): 18 s on one H200.", "r²SCAN relaxation between two leads, in our DFT code, 2 runs (92 to 184 atoms): 92 to 697 s each on 32 vCPUs (AMD EPYC, Intel Xeon).", "r²SCAN transmission in our DFT code, 3 runs (138 to 276 atoms): 1,313 to 4,398 s each on 32 vCPUs (AMD EPYC, Intel Xeon).", "PBEsol transmission in our DFT code, 3 runs (138 to 276 atoms): 1,216 to 6,654 s each on 32 vCPUs (AMD EPYC, Intel Xeon).", "LAK transmission in our DFT code, in which at least one calculation stopped for want of memory (276 atoms): 1,110 s on 32 vCPUs (AMD EPYC 9755).", "LAK transmission in our DFT code (276 atoms): 781 s on one H100.", "LAK transmission in our DFT code, 2 runs (138 atoms): 3,114 to 4,557 s each on 32 vCPUs (AMD EPYC, Intel Xeon).", "r²SCAN relaxation of a bicrystal and its third vector, in our DFT code, 2 runs (72 atoms): 42 to 100 s each on 16 vCPUs (AMD EPYC)."]}